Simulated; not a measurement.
{"formula": "YIrH3", "space_group": "Cmcm", "property": "optical response and colour of a metal", "method": {"name": "r²SCAN", "program": "dft", "known_error": "In our tests on 21 metals, its reflectance near 633 nm missed the measured one by 4 percentage points in the median, but by 19 to 28 in copper, TiN and AuAl₂, and in an earlier test by 38 in VN."}, "notes": ["The spectrum is that of independent particles, without local fields or spin–orbit coupling. The free electrons' damping isn't calculated, but taken as 0.1 eV. The transitions between bands are smeared by 0.1 eV, and their lifetimes, which would smooth peaks and dips, are left out.", "The lowest plasmon is taken as the first energy at which ε₁ rises through zero with an ε₂ under 2, or under 5 if that zero is sharp. The strongest peak of energy loss can lie far higher."], "caution": "Some of these results are doubtful; see the notes after them.", "structure": {"cell": {"a": 3.84, "b": 11.342, "c": 4.647}, "sites": [["Y", "4c", 0, 0.1254, 0.25], ["Ir", "4c", 0, 0.4168, 0.25], ["H", "4c", 0, 0.9159, 0.25], ["H", "8f", 0, 0.3129, 0.5011]], "relaxed_in": "r²SCAN", "starting_structure": "a calculated one from the Alexandria database"}, "values": {"unscreened_plasma_energy_of_free_electrons_eV": 4.4, "least_unscreened_plasma_energy_over_polarisations_eV": 0.71, "polarisation_of_plasmon_and_onset": "along a", "lowest_plasmon_eV": 2.51, "interband_onset_eV": null, "width_of_clear_window_above_plasmon_eV": 0.0, "reflectance_percent": {"450 nm": 36, "550 nm": 47, "633 nm": 49, "650 nm": 50}, "permittivity_at_633_nm": {"ε1": 7.5, "ε2": 3.0}, "interband_ε2": {"0.5 eV": 1.6, "0.75 eV": 0.89, "1 eV": 2.5, "1.25 eV": 2.3, "1.5 eV": 1.7, "2 eV": 2.8, "3 eV": 11, "5 eV": 7.0}, "colour_CIELAB": {"L*": 73, "a*": 1, "b*": 11, "C*": 11}, "sunlight_absorbed_by_an_opaque_piece_percent": 53, "daylight_through_a_10_nm_film_percent": 49, "width_of_hyperbolic_range_eV": 2.04, "absorption_of_a_small_sphere_in_water_um2_per_um3": {"400 to 700 nm": 17, "700 to 1350 nm": 1.4}, "mean_interband_ε2_from_800_to_2500_nm": 1.8}, "ground_state": {"method": "r²SCAN", "program": "dft", "energy_above_hull_meV_per_atom": 0, "magnetic_order": "none"}, "notes_on_the_results": {"notes": ["A reflectance is a flat surface's at normal incidence, and the colour is that of its mirror reflection in daylight. They and ε are means over polarisations. The film is free-standing, and the sunlight is AM1.5G. The sphere is far smaller than the wavelength, and a value for a range is a mean over photon energy.", "The crystal is so anisotropic that the film is calculated from the whole tensor of ε, and not from its mean. The film's value is the daylight that passes through flat grains which are much wider than the wavelength, averaged over all their orientations, for unpolarised light that falls face on. A single crystal 10 nm thick would pass 30 to 62%, depending on its orientation. A film whose grains are far smaller than its thickness would pass 52%, by Bruggeman's effective medium. We haven't tested either model of the grains against a measured film, and grains of a size between them can give a value outside both.", "The free electrons' plasma energy is 4.40 eV (7.5 along a, 0.9 along b and 0.7 along c). The plasmon is given for light polarised along a, where the crystal conducts best. With the transitions between bands, the lowest plasmon lies at 2.51 eV, where that polarisation's ε₁ rises through zero and ε₂, with the free electrons' part, is 2.5. With such a loss a zero counts only if its width is under a fifth of its energy, and this one's width is 0.42 eV. By axis, the lowest plasmons are: 2.51 eV along a, none under 8 eV (a zero at 0.25 eV is too damped) along b and none under 8 eV (a zero at 0.18 eV is too damped) along c.", "Up to 8 eV, the mean ε₂ of the transitions between bands has local peaks of 2.5 at 1.1 eV, 12 at 2.8 eV, 7.4 at 6.1 eV and 7.2 at 7.6 eV. For light polarised along a, the ε₂ of the transitions between bands is already over 1 at 0.3 eV, the lowest energy that is looked at, so no onset is given. It is over 1 at the plasmon, so no clear window, in which it would stay under 1, opens there.", "At 633 nm, by axis, ε is −7.6 + 3.2i along a, 13 + 2.4i along b and 17 + 3.5i along c. Depending on the polarisation, it reflects 78% along a, 32% along b and 38% along c, a contrast of 46 points.", "Between 0.5 and 5 eV, a small sphere of it in water absorbs with its most prominent peak at 2.26 eV, where its cross-section for each volume is 36 μm² per μm³ and ε is −3.3 + 2.3i for the polarisation that absorbs most. By 5 eV that cross-section has risen further, to 46. The sphere's plasmon needs ε₁ near −3.5 and a small ε₂.", "From 0.3 eV, the lowest energy that is looked at, to 2.34 eV the crystal is hyperbolic: ε₁ is negative for one polarisation and positive for another, and in both larger in size than ε₂. The loss matters least at 0.72 eV, where ε is −96 + 17i along a, 9.6 + 0.55i along b and 12 + 0.20i along c. Its upper end is set by the negative ε₁, and just beyond it ε is −2.1 + 2.2i along a.", "Its free electrons move almost only along one direction. Such a metal often opens a gap by a Peierls distortion, which needs a larger cell or less symmetry than the relaxation allows."]}, "run_times": {"this_property": ["r²SCAN single point with independent-particle optics (10 atoms, 576 k-points, 87 bands, k·p interpolation between the k-points): 39 s on 4 vCPUs (AMD EPYC)."]}}